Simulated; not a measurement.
{"formula": "Na3U3SnS8", "space_group": "R-3m", "property": "band gap", "method": {"name": "HSE06, without phonons or spin–orbit coupling", "program": "dft", "known_error": "We have no test on such magnets, and in our tests on four magnetic dioxides of actinides HSE06 missed the measured gap by 0.3 eV on average."}, "notes": ["The least direct gap is taken within one spin.", "HSE06's band edges were sought on its k-mesh, at points where the ground state's bands lie at or near their edges, and where its own levels pointed to a narrower gap. So a place that symmetry doesn't fix is usually taken from those bands, and is only rough.", "HSE06 with spin–orbit coupling isn't set up here for magnets.", "Spin–orbit coupling, which is left out, splits a partly filled f shell, and may change this gap markedly.", "Coordinates of k are in the reciprocal axes of the conventional cell.", "The remaining notes are on the crystal's structure and ground state.", "A partly filled 5f shell has several states in r²SCAN, and a calculation can end in one that is up to 0.1 eV per atom above the lowest, with another gap and another ranking of the magnetic orders.", "The ground state's moments on uranium are the spins alone, without the orbital moments that spin–orbit coupling brings. The real moments on uranium, and their order, may be quite different, or they may vanish.", "r²SCAN puts the filled 5f levels of uranium too high and the empty ones too low, which can close a gap, and then makes its magnetic order unreliable.", "r²SCAN can give a metal moments that are too large, or that the real one lacks, and can choose the wrong order."], "caution": "Some of these results are doubtful; see the notes after them.", "values": {"band_gap_eV": 0.7, "gap_type": "indirect", "valence_top_at": "zone-boundary point k = (0, 0, 1.5)", "conduction_bottom_at": "near k = (0.4, 0.2, 0.5)", "least_direct_gap_eV": 0.81, "least_direct_gap_at": "zone-boundary point k = (0.5, 0, 0.5)", "band_gap_with_spin_orbit_eV": null}, "structure": {"cell": {"a": 8.162, "c": 19.511}, "sites": [["Na", "9d", 0.5, 0, 0.5], ["U", "9e", 0.5, 0, 0], ["Sn", "3a", 0, 0, 0], ["S", "6c", 0, 0, 0.2559], ["S", "18h", 0.1606, 0.8394, 0.5924]], "relaxed_in": "r²SCAN", "starting_structure": "a calculated one from the Alexandria database"}, "ground_state": {"method": "r²SCAN", "program": "dft", "energy_above_hull_meV_per_atom": 51, "band_gap_eV": 0.0, "band_gap_with_spin_orbit_eV": 0.0, "magnetic_order": "ferromagnetic", "kind_of_order_is_decided_in_this_method": false}, "notes_on_the_results": {"notes": ["Both edges belong to the majority spin.", "HSE06's state is the lower of two that were found with the d or f orbitals filled differently, by 19 meV per atom.", "The structure was relaxed as a metal's, since r²SCAN leaves it no gap.", "The remaining notes are on the crystal's structure and ground state.", "The magnetic order is undecided, since the lowest states are too close to rank with confidence."]}, "run_times": {"this_property": ["HSE06 single point with band energies (15 atoms, 50 k-points, bands at 4 k-points, spin-polarised): 4.9 min on 16 vCPUs (AMD EPYC).", "HSE06 single point with band energies, 2 runs (15 atoms, 50 k-points, spin-polarised): 64 min (bands at 4 k-points) and 79 min (bands at 9 k-points) on 32 vCPUs (Intel Xeon).", "PBEsol+U single point, 2 runs (15 atoms, 9 k-points, spin-polarised): 22 s to 1.9 min each on 4 vCPUs (Intel Xeon).", "PBEsol+U search for the lowest filling of the orbitals (15 atoms, 9 k-points, spin-polarised, light settings): 7.2 min on 4 vCPUs (Intel Xeon).", "Together these used 78 vCPU-hours."]}}